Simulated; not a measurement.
{"formula": "SrIrSi", "space_group": "Cmce", "property": "Mössbauer parameters", "of": {"nucleus": "193Ir"}, "method": {"name": "r²SCAN", "program": "dft", "known_error": "These runs use's own PAW data, which differ from the ground state's."}, "notes": ["Spin–orbit coupling is left out, which can move the gradients at and beside Ir. In our tests it moved some heavy elements' by next to nothing, and Bi's in Bi₂Se₃ by over half.", "Where the asymmetry is near 1, the signs and Vzz's axis say little."], "caution": "The crystal's structure or ground state is in some doubt; see the notes after the results.", "structure": {"cell": {"a": 9.616, "b": 7.778, "c": 7.775}, "sites": [["Sr", "8d", 0.1902, 0, 0], ["Ir", "8f", 0, 0.1287, 0.3709], ["Si", "8f", 0, 0.1668, 0.6663]], "relaxed_in": "r²SCAN", "starting_structure": "a calculated one from the Alexandria database"}, "values": {"sites": {"Ir": {"isomer_shift_mm_per_s": 0.89, "quadrupole_splitting_mm_per_s": 5.03, "Vzz_1e21_V_per_m2": 29.2, "asymmetry": 0.87, "Vzz_axis": "along a"}}}, "ground_state": {"method": "r²SCAN", "program": "dft", "energy_above_hull_meV_per_atom": 0, "magnetic_order": "none"}, "notes_on_the_results": {"notes": ["The parameters are for atoms at rest. Velocities are for the γ ray of 73 keV. The splitting has the sign of eQVzz, for the ground level's tabulated quadrupole moment Q of +751 mb (Stone, IAEA, INDC(NDS)-0833, 2021).", "By Löwdin's projections in the DFT code, Ir's d orbitals hold 8.20 electrons, and dxy + dx²−y² − (dxz + dyz)/2 − dz² is −0.24, with z along the axis of Vzz. These counts move charge from anions to cations, so they compare only between sites with like neighbours, and to about 0.03 electron. A positive imbalance makes Vzz more positive, but uneven p orbitals, which aren't counted, often outweigh it.", "The isomer shift is against Ir metal, from the density at the nucleus by a straight line that is fitted to the measured shifts of 7 sites. So few sites make the known error itself unsure, and five of them are complex ions, which we calculated in salts of our own choice.", "The remaining notes are on the crystal's structure and ground state.", "The crystal's relaxation moved far from the starting structure.", "The crystal's relaxation began in space group P2_1/c with 12 atoms in the primitive cell, and ended within 0.03 Å of the higher symmetry of space group Cmce."]}, "run_times": {"this_property": ["r²SCAN single point with electric field gradients (12 atoms, 616 k-points): 3.9 min on 4 vCPUs (Intel Xeon).", "r²SCAN single point with electric field gradients on a coarser k-mesh as a check (12 atoms, 300 k-points): 60 s on 4 vCPUs (Intel Xeon).", "r²SCAN single point (12 atoms, 300 k-points): 15 s on 16 vCPUs (AMD EPYC).", "Together these used 24 vCPU-minutes."]}}